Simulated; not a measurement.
{"formula": "Fe2CoGa", "space_group": "F-43m", "property": "relaxed structure and ground state", "method": {"name": "BEEF-vdW", "program": "VASP 6.6.1", "in_general": "The crystal is relaxed with density functional theory in VASP, a plane-wave PAW code, using BEEF-vdW, a nonlocal van der Waals functional that was trained on molecules, solids and surfaces, with spin. DFT starts from a learned potential's guess (PET-MAD or PET-OMat) where that lies near the starting structure, and from the starting structure too where the guess goes far. A few collinear magnetic orders are tried wherever a moment survives, and the relaxation keeps the starting symmetry unless such an order lowers it. All this is at 0 K, for perfectly ordered crystals, without zero-point energy, spin–orbit coupling or a Hubbard U. VASP gives the energies, forces and stresses, and our own optimiser moves the atoms and the cell, with the stress corrected for the finite cutoff."}, "structure": {"cell": {"a": 5.777}, "sites": [["Fe", "4a", 0, 0, 0], ["Fe", "4c", 0.25, 0.25, 0.25], ["Co", "4b", 0.5, 0.5, 0.5], ["Ga", "4d", 0.75, 0.75, 0.75]], "relaxed_in": "BEEF-vdW", "starting_structure": "a calculated one from the Materials Project", "before_relaxation": {"space_group": "F-43m", "cell": {"a": 5.711}, "sites": [["Fe", "4a", 0, 0, 0], ["Fe", "4c", 0.25, 0.25, 0.25], ["Co", "4b", 0.5, 0.5, 0.5], ["Ga", "4d", 0.75, 0.75, 0.75]]}}, "values": {"volume_Å3_per_atom": 12.05, "density_g_per_cm3": 8.28, "formation_energy_eV_per_atom": -0.127, "band_gap_eV": 0.0, "magnetic_order": "ferromagnetic", "net_spin_moment_μB_per_formula_unit": 5.75, "largest_atomic_spin_moment_μB": 2.64}, "notes_on_the_results": {"notes": ["Relaxed Fe₂CoGa: space group F-43m, 4 atoms in the primitive cell, 12.05 Å³ per atom, 8.28 g/cm³", "Neighbours: Fe1 has 4 Fe at 2.50 Å, 4 Ga at 2.50 Å and 6 Co at 2.89 Å. Fe2 has 4 Co at 2.50 Å, 4 Fe at 2.50 Å and 6 Ga at 2.89 Å. Co has 10 Fe (4 at 2.50 and 6 at 2.89 Å) and 4 Ga at 2.50 Å. Ga has 10 Fe (4 at 2.50 and 6 at 2.89 Å) and 4 Co at 2.50 Å.", "Formation energy: −0.127 eV per atom, from ferromagnetic bcc Fe (space group Im-3m), ferromagnetic hcp Co (space group P6_3/mmc) and α-Ga (space group Cmce).", "Magnetism: ferromagnetic, with a net moment of 5.75 μB per formula unit (μ₀M = 1.390 T). The moments within atomic spheres, whose radii are about 0.4 of each atom's shortest bond and so grow with it, are Fe1 2.11, Fe2 2.64, Co 1.30, Ga −0.07 μB.", "This is the lowest state found from 17 collinear starts. On the structure relaxed from parallel spins, rougher runs with fewer k-points give the states these energies in meV per Fe or Co atom, by the share of pairs that are opposed: parallel, 0; 1/4 of Fe1–Fe2 at 2.50 Å and 1/3 of Co–Fe1 at 2.89 Å, +83; 1/4 of Fe1–Fe2 at 2.50 Å and half of Co–Fe1 at 2.89 Å (1.0 μB on Co), +91. With each relaxed and with the full k-points, the best other state of short period lies 91 meV per Fe or Co atom higher. An order that turns over less often, as with two layers up and two down, or unevenly, as with one spin in four, lies closer to parallel spins, at +74 meV per Fe or Co atom with the full k-points, but isn't counted as the best other state. The list leaves out further states, from +129 up.", "Band gap (BEEF-vdW): none, so it is a metal. The density of states at the Fermi level, averaged over about 0.1 eV, is 0.94 per eV per atom. Its spin polarisation is 50%, in favour of the minority spin."]}, "run_times": {"this_calculation": ["The learned potential PET-OMat, first guess at the structure, which DFT may not use (4 atoms): 11 s on 4 vCPUs (AMD EPYC).", "VASP, BEEF-vdW single point, 19 runs: from 25 s (4 atoms, 5×5×5 k-mesh, spin-polarised, light settings) to 18 min (4 atoms, 8×8×8 k-mesh, spin-polarised, light settings) on 16 vCPUs, summing to 76 min.", "VASP, BEEF-vdW single point, 2 runs (16 atoms, spin-polarised): 3.1 min (128 k-points, light settings) and 9.2 min (240 k-points) on 32 vCPUs.", "The learned potential PET-OMat, finite-difference Hessian to precondition DFT's relaxation, 4 runs: from 7 s (4 atoms) to 10 s (16 atoms) on 4 vCPUs (Intel Xeon), summing to 33 s.", "VASP, BEEF-vdW relaxation, 3 runs (spin-polarised, 3 steps): from 78 s (4 atoms, 432 k-points) to 8.2 min (8 atoms, 242 k-points) on 16 vCPUs, summing to 13 min.", "VASP, BEEF-vdW relaxation (16 atoms, 108 k-points, spin-polarised, 6 steps): 26 min on 32 vCPUs (AMD EPYC).", "VASP, BEEF-vdW single point with band energies (4 atoms, 13×13×13 k-mesh, bands at 96 k-points, spin-polarised): 2.5 min on 16 vCPUs (AMD EPYC).", "Together these used 45 vCPU-hours."]}}